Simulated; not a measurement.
{"formula": "V2OF5", "space_group": "Pc", "property": "magnetic ground state among collinear orders", "method": {"name": "r²SCAN+U (U = 1 eV on V)", "program": "dft", "known_error": "On oxides and halides with a U in our tests, it told rightly whether a magnet has a net moment or is an antiferromagnet in 158 of 184, missed measured ordered moments by 0.3 μB on average, and gave an order to 10 of 11 that really have none. Its competing phases and elements may have used any of our builds. Put on one zero, their energies agreed within 0.13 meV per atom in nine of ten, but about one magnetic run in fifty ended in another state."}, "notes": ["The moments are spins alone, and a site's is that within a sphere whose radius is about 0.4 of its atom's shortest bond.", "A label such as V1 counts that element's sites, in the structure's order.", "In our tests on five chlorides and bromides, the gap in r²SCAN with a U was up to 1.5 eV too narrow. We have tested no fluoride, whose gap may be several eV too narrow."], "caution": "Some of these results are doubtful; see the notes after them.", "structure": {"cell": {"a": 5.293, "b": 5.103, "c": 7.413, "beta": 93.36}, "sites": [["V", "2a", 0, 0.0017, 0], ["V", "2a", 0.4735, 0.4825, 0.995], ["O", "2a", 0.217, 0.3036, 0.9602], ["F", "2a", 0.3031, 0.196, 0.5548], ["F", "2a", 0.5097, 0.3935, 0.2518], ["F", "2a", 0.7003, 0.1963, 0.9456], ["F", "2a", 0.79, 0.3083, 0.5496], ["F", "2a", 0.9996, 0.1044, 0.2511]], "relaxed_in": "r²SCAN+U (U = 1 eV on V)", "starting_structure": "a calculated one from the Materials Project"}, "values": {"magnetic_order": "ferromagnetic", "kind_of_order_is_decided_in_this_method": true, "net_moment_μB_per_formula_unit": 3.0, "magnetisation_T": 0.35, "site_moments_μB": {"V1": 1.45, "V2": 0.87, "O": -0.18}, "list_of_orders": [{"order": "parallel spins", "energy_meV_per_magnetic_atom": 0}, {"order": "spins opposed in none of the V1–V2 pairs at 3.51 Å, none at 3.65 Å, all of the V1–V1 pairs at 3.71 Å and none of the V1–V2 pairs at 3.71 Å", "energy_meV_per_magnetic_atom": 1.7}, {"order": "spins opposed in none of the V1–V2 pairs at 3.51 Å, none at 3.65 Å, none of the V1–V1 pairs at 3.71 Å and all of the V1–V2 pairs at 3.71 Å", "energy_meV_per_magnetic_atom": 3.4}, {"order": "spins opposed in all of the V1–V2 pairs at 3.51 Å, all at 3.65 Å, all of the V1–V1 pairs at 3.71 Å and all of the V1–V2 pairs at 3.71 Å", "energy_meV_per_magnetic_atom": 54}]}, "ground_state": {"method": "r²SCAN+U", "program": "dft", "energy_above_hull_meV_per_atom": 6}, "notes_on_the_results": {"notes": ["By their coarse meshes of k-points, the list's energies can be several meV off.", "The crystal lies 6 meV per atom above another structure of this formula, one from the Materials Project in space group P3_2.", "The pairs that O or F bridges at over 140° are V–O–V at 3.51 Å (154°); and V–F–V at 3.65 to 3.84 Å (142 to 151°).", "This is the lowest state found from 19 collinear starts. The list's distances and energies, per V, are from rougher runs with fewer k-points, on the structure relaxed from parallel spins. With the two compared states relaxed and with the full k-points, the best other state lies 1.5 meV per V higher. The list leaves out further states, from +3.8 up.", "The electrons with a U may settle in several states, and this is the lowest that a search found in this cell."]}}